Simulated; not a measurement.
{"title": "Diffusion of Sn through V₂AlC, by Al vacancies", "series": ["Guests in V₂AlC, on the Al site", "Sn in conducting carbides, on a metal's site"], "method": "Plane-wave PAW DFT in our DFT code, in a neutral periodic cell of the ideal crystal, of fixed size, at 0 K, with no zero-point energy or spin–orbit coupling. The learned potential PET-OMat-S 1.0 proposed starting structures, and gives none of the values. r²SCAN relaxed them with quicker settings: a 2×2×2 k-mesh, a smearing of 0.2 eV, coarser grids, larger cores for a host's late metals, and plane waves that fade out around 390 eV. r²SCAN's energies are single points at those structures, on a 6×6×5 mesh (interpolated from a coarser one) with that cutoff at 390 eV and a search for lower electronic and magnetic states, and are extrapolated from a smearing of 0.1 eV to none. PBEsol, RPBE and optB86b-vdW gave single points on the coarse mesh, with spin only where r²SCAN has moments and with those structures stretched to each one's own lattice, and take r²SCAN's correction for the mesh.", "search": "The potential found 9 forms and tried 39 paths between them. r²SCAN then made 11 relaxations, screened the saddles that could matter by single points, and made 6 climbing-image elastic bands, from bent starts. No saddle's vibrations were calculated. The search allows one vacancy, within 5.7 Å of the guest, and at most one host atom on a wrong site, so it leaves out clusters of vacancies. This is diffusion through the perfect lattice, while in a real film grain boundaries are often much faster.", "definitions": "The migration barrier is the highest saddle of the lowest path found on which the guest can travel without end, over the defect's lowest form. The pair has to travel as a whole, so the vacancy must also get round the guest, or leave it and come back. A binding energy is positive where the two attract. The activation energies are the highest saddle over the lone guest on its site, with and without the cost of making the vacancy, and hold at low temperature while few guests are paired. But where a vacancy costs less than the binding energy, most guests on these sites are paired in equilibrium, so the one with equilibrium vacancies counts from the pair, and equals the migration barrier. Clusters aren't allowed for. A guest that prefers another sort of site has to pay that difference too. A removed host atom joins its own pure element (body-centred cubic V; face-centred cubic Al; diamond), so energies for different sites aren't for one equilibrium. A relaxation volume is by how much the defect would swell the crystal at a fixed shape (which the bulk modulus also assumes), and directions are on the conventional cell's three axes.", "known_errors": "Against measurements, the main method's activation energies with equilibrium vacancies, taken at a pure element's chemical potential or midway between the two and not at these records' narrower limits, were 51% off on average (2.25 eV, and at worst 101% too high, for Mo in MoSi₂) for 10 cases in TiC, ZrC, NbC, NiAl, MoSi₂, TiSi₂, CoSi₂ and TiN, and 9 were too high. That misses our mark for the values. The other functionals erred alike. The cell's size and the search's limits explain a part. The rest, which wasn't tested, is probably that real samples are off stoichiometry, and diffuse by clusters of defects or along boundaries. So diffusion in a real film may be many decades faster. The barrier wasn't checked apart from the other terms. In tests, a final mesh 1.6 times as dense moved 9 barriers by 0.01 eV on average (0.4% of their size, and 0.03 eV at most), and 21 vacancies' formation energies by 0.03 eV on average (1.4% of their size, and 0.13 eV at most). Cells of twice the size moved 14 barriers by 0.09 eV on average (3.0% of their size, and 0.39 eV at most), and 12 vacancies' formation energies by 0.07 eV on average (2.3% of their size, and 0.29 eV at most). VASP in our DFT code's place moved 7 barriers by 0.01 eV on average (0.3% of their size, and 0.02 eV at most), and 4 vacancies' formation energies by 0.01 eV on average (0.3% of their size, and 0.02 eV at most). The search can miss a lower path or form. Of 53 routes that a test searched again, twice as hard and with other potentials, 4 ended with a saddle or a resting form over 0.1 eV lower, and 2 with one that much higher, by up to 23% of the barrier. Binding energies are less sure in proportion. The denser mesh moved 7 of them by 0.03 eV on average (9% of their size, and 0.06 eV at most), and the larger cells moved 10 by 0.04 eV (10%, and 0.14 eV at most).", "host": {"name": "V₂AlC", "structure": "layered MAX phase", "space_group": "P6_3/mmc (194)", "r²SCAN lattice constants, Å": [2.886, 2.886, 13.119], "r²SCAN bulk modulus, GPa": 185, "supercell": "128 sites, at least 11.54 Å from their images", "formation energy, eV per atom": {"r²SCAN": -0.62, "PBEsol": -0.58, "RPBE": -0.56, "optB86b-vdW": -0.57}}, "values": {"migration barrier, eV": {"r²SCAN": 0.85, "PBEsol": 0.81, "RPBE": 0.77, "optB86b-vdW": 0.77}, "vacancy's formation energy, eV": {"against pure Al": {"r²SCAN": 2.98, "PBEsol": 2.94, "RPBE": 2.66, "optB86b-vdW": 2.86}}, "activation energy with equilibrium vacancies, eV": {"against pure Al": {"r²SCAN": 3.45, "PBEsol": 3.42, "RPBE": 3.09, "optB86b-vdW": 3.3}}, "binding energy of the lowest pair, eV": {"r²SCAN": 0.38, "PBEsol": 0.34, "RPBE": 0.34, "optB86b-vdW": 0.33}, "activation energy at a fixed concentration of vacancies, eV": {"r²SCAN": 0.46, "PBEsol": 0.47, "RPBE": 0.43, "optB86b-vdW": 0.44}, "r²SCAN binding energy of a pair 5.0 Å apart, partly with the quicker settings, eV": 0.11, "the path's highest hop that moves the guest": {"in which": "the guest moves 2.53 Å", "its top over the lowest pair, eV": {"r²SCAN": 0.63, "PBEsol": 0.62, "RPBE": 0.57, "optB86b-vdW": 0.59}}, "directions": "That barrier is for travel within the (0 0 1) plane or any equivalent. No way in all three dimensions was established. A vacancy that goes further than 5.7 Å from the guest wasn't tried, and might open more directions at that barrier.", "agreement": "r²SCAN, PBEsol, RPBE and optB86b-vdW put the migration barrier from 0.77 to 0.85 eV, a spread of 9% of r²SCAN's value."}, "rates": {"about": "Each is log₁₀ of a rate in s⁻¹, as ν exp(−E/kT) with that functional's energy. ν is 4.3 THz, the frequency in a sine-shaped well of the limiting hop's r²SCAN height, length and mass. That leaves out the entropy and the number of equivalent hops, which can add two or more decades, and an error of 0.1 eV is 0.75 decades at 400 °C.", "one pair's passages over the highest saddle": {"100 °C": {"r²SCAN": 1.2, "PBEsol": 1.6, "RPBE": 2.3, "optB86b-vdW": 2.2}, "400 °C": {"r²SCAN": 6.3, "PBEsol": 6.5, "RPBE": 6.9, "optB86b-vdW": 6.8}, "800 °C": {"r²SCAN": 8.7, "PBEsol": 8.8, "RPBE": 9.0, "optB86b-vdW": 9.0}}}, "the lowest form, in r²SCAN": {"form": "The guest is on a site of Al, 0.18 Å from its centre. Empty site: Al (2.7 Å from the guest).", "guest's nearest atoms' distances, Å": {"V": [2.69, 2.69, 2.75, 2.75, 2.84, 2.84], "Al": [2.86, 2.87, 3.01, 3.03, 3.11]}, "guest's moment, μB": 0.0, "relaxation volume, Å³": 3.9, "atoms around the guest (x y z from it, Å)": "V 1.28 0.87 -2.21; V 1.28 0.87 2.21; V -0.17 -1.68 -2.17; V -0.17 -1.68 2.17; V -1.63 0.85 2.16; V -1.63 0.85 -2.16; Al 1.34 2.53 0.00; Al 1.34 -2.54 0.00; Al -1.64 -2.53 0.00; Al -1.64 2.55 0.00; Al -3.11 0.00 0.00"}, "the highest saddle, in r²SCAN": {"on a hop in which": "an atom of Al moves 2.85 Å", "that atom's nearest atoms' distances, Å": {"Al": [2.44], "V": [2.56, 2.57, 2.87, 2.87, 2.87, 2.88], "Sn": [2.73]}, "guest's nearest atoms' distances, Å": {"Al": [2.73, 2.94, 2.94, 3.05, 3.05], "V": [2.73, 2.74, 2.79, 2.79, 2.79, 2.79]}, "guest's moment, μB": 0.0, "relaxation volume, Å³": 5.5, "atoms around the guest (x y z from it, Å)": "Al 2.37 1.37 0.00; V 1.32 0.77 2.27; V 1.33 0.77 -2.27; V -0.11 -1.75 2.17; V -1.57 0.78 2.17; V -0.11 -1.75 -2.17; V -1.57 0.78 -2.17; Al 1.41 -2.58 0.00; Al -1.53 2.51 0.00; Al -1.58 -2.61 0.00; Al -3.05 -0.07 0.00"}, "path": {"about": "Energies here are r²SCAN's with the quicker settings, over form A, which is the lowest with the final ones. These hops can be repeated without end, and each round advances the guest by 2.5 Å along [2 1 0] on average.", "forms": {"A": {"energy, eV": 0.0, "form": "The guest is on a site of Al, 0.18 Å from its centre. Empty site: Al (2.7 Å from the guest)."}, "B": {"energy, eV": 0.27, "form": "The guest is on a site of Al, 0.02 Å from its centre. Empty site: Al (5.0 Å from the guest)."}}, "hops": [{"from": "A", "to": "B", "in which": "an atom of Al moves 2.66 Å", "top, eV": 0.84}, {"from": "B", "to": "A", "in which": "an atom of Al moves 2.66 Å", "top, eV": 0.84}, {"from": "A", "to": "A", "in which": "an atom of Al moves 2.85 Å", "top, eV": 0.84}, {"from": "A", "to": "A", "in which": "the guest moves 2.53 Å", "top, eV": 0.63}]}, "run_times": ["r²SCAN relaxation of the perfect supercell, in our DFT code (128 atoms): 65 s on 16 vCPUs (AMD EPYC).", "r²SCAN single points at the full cutoff, on the fine mesh with a search for lower electronic states, and on the coarse mesh, in our DFT code, 2 runs (127 to 128 atoms): 809 to 1,558 s each on 16 vCPUs (AMD EPYC).", "single points in PBEsol, RPBE, optB86b-vdW, in our DFT code, 2 runs (127 to 128 atoms): 161 to 207 s each on 8 vCPUs (AMD EPYC).", "relaxations of a reference crystal or molecule in each functional, in our DFT code, 10 runs (1 to 8 atoms): 4 to 51 s each on 8 vCPUs (AMD EPYC, Intel Xeon).", "a search for forms and paths with the learned potential PET-OMat-S 1.0, which only proposes structures (127 atoms): 316 s on 8 vCPUs (Intel Xeon).", "a stretch of the search for the lowest path, which is many r²SCAN relaxations and elastic bands, in our DFT code (127 atoms): 115 s on one H100.", "r²SCAN single points at the full cutoff, on the fine mesh with a search for lower electronic states, and on the coarse mesh, in our DFT code, 6 runs (127 to 128 atoms): 34 to 51 s each on one H100.", "single points in PBEsol, RPBE, optB86b-vdW, in our DFT code, 2 runs (127 to 128 atoms): 10 to 29 s each on one H100.", "a search for single sites' forms with the learned potential PET-OMat-S 1.0, which only proposes structures, 2 runs (127 to 128 atoms): 74 to 288 s each on 4 vCPUs (AMD EPYC).", "r²SCAN relaxations of one site, in our DFT code, 2 runs (127 to 128 atoms): 94 to 174 s each on 8 vCPUs (AMD EPYC, Intel Xeon 6975P-C)."]}